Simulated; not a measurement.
{"formula": "Hf5TiFe4", "space_group": "P4/mmm", "property": "relaxed structure and formation energy", "method": {"name": "r²SCAN", "program": "our DFT code", "known_error": "On magnetic metals in our tests, it missed measured formation enthalpies by 0.08 eV per atom and volumes by 2% on average. Its competing phases and elements may have used any of our builds. Put on one zero, their energies agreed within 0.13 meV per atom in nine of ten, but about one magnetic run in fifty ended in another state."}, "notes": ["A learned potential took the relaxation's first steps, and DFT finished it. No distortion of lower symmetry was looked for, except any that an order of spins or orbitals brings, so the crystal may be unstable against one.", "The hull is built from a list of measured and predicted phases of these elements, in the same method. Most of those were relaxed by a learned potential and then loosely by DFT, which in a few left the potential's cell as it was.", "In our tests the cohesive energies of 22 transition metals missed by 0.4 eV per atom on average, and a compound carries its elements' errors in proportion.", "The states at the Fermi level are averaged over about 0.1 eV.", "A label such as Hf1 counts that element's sites, in the structure's order.", "The formation energy is relative to hcp Hf, ω-Ti (lower in r²SCAN than its usual form) and ferromagnetic bcc Fe.", "Our list of phases has no other structure of this formula, so none was compared.", "r²SCAN puts the magnetic metals Cr, Fe and Co too low in energy beside many of their compounds, so one that has been made can seem unstable, most of all where that element is among its competing phases. In our tests, the formation energies of CoSb, Co₂P, Zr₂Co, HfCo₂, FeGe, FeSi and Cr₃Si lay about 0.1 to 0.2 eV per atom above measured ones, but those of Pt's alloys with Cr or Fe (CrPt₃, FePt, FePt₃ and Fe₃Pt) lay about as far below.", "r²SCAN can give a metal moments that are too large, or that the real one lacks, and can choose the wrong order."], "values": {"formation_energy_eV_per_atom": -0.083, "energy_above_hull_meV_per_atom": 78, "cohesive_energy_eV_per_atom": 5.6, "band_gap_eV": 0.0, "states_at_fermi_level_per_eV_per_atom": 0.39, "unenhanced_sommerfeld_coefficient_mJ_per_K2_per_mol_of_atoms": 0.92, "density_g_per_cm3": 11.79, "volume_Å3_per_atom": 16.39, "magnetic_order": "ferrimagnetic", "kind_of_order_is_decided_in_this_method": true, "net_moment_μB_per_formula_unit": 0.33, "formation_energy_with_spin_orbit_eV_per_atom": -0.095, "band_gap_with_spin_orbit_eV": 0.0, "states_at_fermi_level_with_spin_orbit_per_eV_per_atom": 0.4, "dimensions_of_bonding": 3, "is_polar": false, "nearest_neighbours_Å": {"Hf–Fe": 2.7, "Hf–Ti": 3.0}, "neighbours": {"Hf1": "8 Fe at 2.73 Å and 6 Hf (2 at 3.10 and 4 at 3.16 Å)", "Hf2": "8 Fe (4 at 2.72 and 4 at 2.74 Å) and 6 Hf (1 at 3.09, 1 at 3.10 and 4 at 3.16 Å)", "Hf3": "4 Fe at 2.70 Å, 4 Ti at 3.00 Å and 5 Hf (1 at 3.09 and 4 at 3.16 Å)", "Ti": "8 Hf at 3.00 Å and 4 Ti at 3.16 Å", "Fe1": "8 Hf (4 at 2.72 and 4 at 2.73 Å) and 6 Fe (1 at 3.11, 1 at 3.12 and 4 at 3.16 Å)", "Fe2": "8 Hf (4 at 2.70 and 4 at 2.74 Å) and 5 Fe (1 at 3.12 and 4 at 3.16 Å)"}, "shortest_distances_of_other_pairs_Å": {"Ti–Fe": 3.51}, "lowest_mixture_of_other_formulas": [{"formula": "HfFe2", "space_group": "Fd-3m", "share_of_atoms": 0.45, "formation_energy_eV_per_atom": -0.256, "structure_is_from": "the Materials Project"}, {"formula": "Hf", "share_of_atoms": 0.35}, {"formula": "TiFe", "space_group": "Pm-3m", "share_of_atoms": 0.2, "formation_energy_eV_per_atom": -0.228, "structure_is_from": "the Materials Project"}], "energy_above_that_mixture_meV_per_atom": 78}, "structure": {"cell": {"a": 3.163, "c": 16.384}, "sites": [["Hf", "1a", 0, 0, 0], ["Hf", "2g", 0, 0, 0.189], ["Hf", "2g", 0, 0, 0.3778], ["Ti", "1d", 0.5, 0.5, 0.5], ["Fe", "2h", 0.5, 0.5, 0.095], ["Fe", "2h", 0.5, 0.5, 0.2855]], "relaxed_in": "r²SCAN", "before_relaxation": {"source": "a calculated one from the Alexandria database", "space_group": "P4/mmm", "cell": {"a": 3.139, "c": 16.508}, "sites": [["Hf", "1a", 0, 0, 0], ["Hf", "2g", 0, 0, 0.1901], ["Hf", "2g", 0, 0, 0.3795], ["Ti", "1d", 0.5, 0.5, 0.5], ["Fe", "2h", 0.5, 0.5, 0.0949], ["Fe", "2h", 0.5, 0.5, 0.2844]]}}, "notes_on_the_results": {"notes": ["The values with spin–orbit coupling rest on a further run, with no atom moved and the spins started along c. All the others leave it out. In our tests on six compounds, our DFT code and VASP differed by 0.01 eV per atom on average in the coupling's effect on the formation energy. The coupling's change in the states at the Fermi level is only rough, above all near a band's edge, since its tetrahedra aren't corrected for the bands' curvature."]}, "run_times": {"relaxation_and_ground_state": ["The learned potential PET-OMat, first guess at the structure, which DFT may not use (10 atoms): 7 s on 4 vCPUs (Intel Xeon).", "Our DFT code, r²SCAN single point, 18 runs (10 atoms): from 12 s (324 k-points, light settings) to 5.5 min (512 k-points, spin-polarised) on 4 vCPUs (Intel Xeon), summing to 39 min.", "Our DFT code, r²SCAN single point, 20 runs (spin-polarised): from 18 s (20 atoms, 144 k-points, light settings) to 2.5 min (20 atoms, 200 k-points, light settings) on 16 vCPUs, summing to 18 min.", "Our DFT code, r²SCAN relaxation, 9 runs (spin-polarised): from 26 s (10 atoms, 288 k-points, 5 steps) to 2.2 min (40 atoms, 72 k-points, 5 steps) on 16 vCPUs, summing to 9.7 min.", "Our DFT code, r²SCAN single point, 6 runs (20 atoms, spin-polarised, light settings): from 47 s to 1.7 min (both of those: 196 k-points) on 16 vCPUs, summing to 7.2 min.", "Our DFT code, r²SCAN single point (10 atoms, 288 k-points, spin-polarised, light settings): 2.3 min on 4 vCPUs (Intel Xeon).", "Our DFT code, r²SCAN single point, 3 runs (20 atoms, spin-polarised): from 1.8 min (196 k-points, light settings) to 7.0 min (256 k-points) on 4 vCPUs (Intel Xeon), summing to 12 min.", "Our DFT code, r²SCAN relaxation (20 atoms, 144 k-points, spin-polarised, 7 steps): 10 min on 4 vCPUs (Intel Xeon).", "Our DFT code, r²SCAN relaxation, with its SCF unconverged (20 atoms, 144 k-points, spin-polarised): 19 min on 4 vCPUs (Intel Xeon).", "Our DFT code, r²SCAN relaxation (20 atoms, 144 k-points, spin-polarised, 8 steps): 2.3 h on 16 vCPUs (Intel Xeon).", "Our DFT code, r²SCAN single point with band energies (20 atoms, 256 k-points, bands at 100 k-points, spin-polarised): 4.8 min on 4 vCPUs (Intel Xeon).", "Our DFT code, r²SCAN single point with density of states (20 atoms, 98 k-points, 784-point k-mesh for the density of states, spin-polarised): 6.3 min on 4 vCPUs (Intel Xeon).", "Our DFT code, r²SCAN+SOC single point with density of states (20 atoms, 98 k-points, 784-point k-mesh for the density of states): 56 min on 16 vCPUs (Intel Xeon).", "Together these used 67 vCPU-hours."]}}